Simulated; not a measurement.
{"formula": "ScCuAl", "space_group": "P-62m", "property": "relaxed structure and formation energy", "method": {"name": "r²SCAN", "program": "dft", "known_error": "On alloys and other crystals with few anions or none in our tests, it missed measured formation enthalpies by 0.05 eV per atom and volumes by 1.5% on average. Its competing phases and elements may have used any of our builds. Put on one zero, their energies agreed within 0.13 meV per atom in nine of ten, but about one magnetic run in fifty ended in another state."}, "notes": ["A learned potential took the relaxation's first steps, and DFT finished it. No distortion of lower symmetry was looked for, except any that an order of spins or orbitals brings, so the crystal may be unstable against one.", "The hull is built from a list of measured and predicted phases of these elements, in the same method. Most of those were relaxed by a learned potential and then loosely by DFT, which in a few left the potential's cell as it was.", "In our tests the cohesive energies of 22 transition metals missed by 0.4 eV per atom on average, and a compound carries its elements' errors in proportion.", "The states at the Fermi level are averaged over about 0.1 eV.", "A label such as Cu1 counts that element's sites, in the structure's order.", "The formation energy is relative to hcp Sc (ferromagnetic in r²SCAN, unlike the real metal; the moments lower that metal by about 40 meV per Sc atom), fcc Cu and fcc Al."], "caution": "Some of these results are doubtful; see the notes after them.", "values": {"formation_energy_eV_per_atom": -0.494, "energy_above_hull_meV_per_atom": 0, "cohesive_energy_eV_per_atom": 4.33, "band_gap_eV": 0.0, "states_at_fermi_level_per_eV_per_atom": 0.37, "unenhanced_sommerfeld_coefficient_mJ_per_K2_per_mol_of_atoms": 0.86, "density_g_per_cm3": 4.55, "volume_Å3_per_atom": 16.49, "magnetic_order": "none", "dimensions_of_bonding": 3, "is_polar": false, "nearest_neighbours_Å": {"Cu–Al": 2.49, "Sc–Cu": 2.75}, "neighbours": {"Sc": "5 Cu (4 at 2.75 and 1 at 2.84 Å), 6 Al (2 at 2.95 and 4 at 3.06 Å) and 6 Sc (2 at 3.56 and 4 at 3.63 Å)", "Cu1": "6 Al at 2.49 Å and 3 Sc at 2.84 Å", "Cu2": "3 Al at 2.65 Å and 6 Sc at 2.75 Å", "Al": "4 Cu (2 at 2.49 and 2 at 2.65 Å), 6 Sc (2 at 2.95 and 4 at 3.06 Å) and 2 Al at 3.01 Å"}, "shortest_distances_of_other_pairs_Å": {"Cu–Cu": 3.56}, "lowest_mixture_of_other_formulas": [{"formula": "ScCu2Al", "space_group": "Fm-3m", "share_of_atoms": 0.485, "formation_energy_eV_per_atom": -0.435, "structure_is_from": "the Materials Project"}, {"formula": "Sc5Cu2Al4", "space_group": "Pbam", "share_of_atoms": 0.333, "formation_energy_eV_per_atom": -0.461, "structure_is_by_analogy": true}, {"formula": "Sc2CuAl3", "space_group": "R-3m", "share_of_atoms": 0.182, "formation_energy_eV_per_atom": -0.518, "structure_is_from": "our own calculations"}], "energy_above_that_mixture_meV_per_atom": -36}, "structure": {"cell": {"a": 6.936, "c": 3.561}, "sites": [["Sc", "3f", 0.41, 0, 0], ["Cu", "1a", 0, 0, 0], ["Cu", "2d", "1/3", "2/3", 0.5], ["Al", "3g", 0.7493, 0, 0.5]], "relaxed_in": "r²SCAN", "before_relaxation": {"source": "a guess, made by putting other elements into another crystal's structure, and relaxing or resizing it with learned potentials", "space_group": "P-62c", "cell": {"a": 6.614, "c": 7.764}, "sites": [["Sc", "6h", 0.0044, 0.419, 0.25], ["Cu", "2b", 0, 0, 0.25], ["Cu", "4f", "1/3", "2/3", 0.5002], ["Al", "6g", 0.7573, 0, 0]]}}, "notes_on_the_results": {"notes": ["The crystal's relaxation began in space group P-62c with 18 atoms in the primitive cell, and ended within 0.03 Å of the higher symmetry of space group P-62m.", "Learned potentials relaxed some other structures of this formula and put them higher, and DFT didn't calculate them, so one may still be lower.", "No lower state came from starting with parallel or opposed spins."]}, "run_times": {"relaxation_and_ground_state": ["The learned potential PET-MAD, first guess at the structure, which DFT may not use (18 atoms): 9 s on 4 vCPUs (Intel Xeon).", "r²SCAN single point, 17 runs: from 16 s (18 atoms, 150 k-points, light settings) to 79 s (18 atoms, 5×5×5 k-mesh, spin-polarised, light settings) on 4 vCPUs (Intel Xeon), summing to 10 min.", "r²SCAN single point, 8 runs: from 18 s (18 atoms, 5×5×5 k-mesh, spin-polarised, light settings) to 52 s (36 atoms, 90 k-points, spin-polarised, light settings) on 16 vCPUs (Intel Xeon), summing to 4.0 min.", "r²SCAN relaxation, 3 runs: from 15 s (9 atoms, 686 k-points, 6 steps) to 88 s (18 atoms, 180 k-points, 12 steps) on 16 vCPUs (Intel Xeon), summing to 2.7 min.", "r²SCAN relaxation (9 atoms, 297 k-points, 6 steps): 48 s on 4 vCPUs (Intel Xeon).", "r²SCAN single point with band energies (9 atoms, 396 k-points, bands at 148 k-points): 15 s on 16 vCPUs (Intel Xeon).", "Together these used 2.6 vCPU-hours."]}}